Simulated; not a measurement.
{"formula": "Ba2Ag4Sn3Ge", "space_group": "P-4m2", "property": "plasma frequency and Fermi velocity", "method": {"name": "r²SCAN", "program": "The DFT code and BoltzTraP2 26.3.1", "known_error": "In our tests on 28 metals, its plasma frequencies missed the measured ones by 13% in the median and were mostly too high, most of all in the magnets Fe and FeSn, at 1.7 and 2.6 times the measured."}, "notes": ["BoltzTraP2 interpolated the bands from 1350 irreducible k-points. The sums over the Fermi surface are at 300 K, without spin–orbit coupling. The plasma frequency is Drude's, unscreened. All electrons are taken to have one mean free path λ, which isn't calculated. Correlations that make electrons heavier are left out."], "structure": {"cell": {"a": 4.792, "c": 11.357}, "sites": [["Ba", "2g", 0, 0.5, 0.2523], ["Ag", "1a", 0, 0, 0], ["Ag", "1b", 0.5, 0.5, 0], ["Ag", "2g", 0, 0.5, 0.6257], ["Sn", "1c", 0.5, 0.5, 0.5], ["Sn", "2g", 0, 0.5, 0.8719], ["Ge", "1d", 0, 0, 0.5]], "relaxed_in": "r²SCAN", "starting_structure": "a calculated one from the Alexandria database"}, "values": {"plasma_frequency_eV": 4.56, "rms_fermi_velocity_1e5_m_per_s": 6.71, "resistivity_times_mean_free_path_1e-16_ohm_m2": 16.4, "lowest_plasma_frequency_eV": 3.28, "highest_plasma_frequency_eV": 5.09, "resistivity_times_mean_free_path_along_best_axis_1e-16_ohm_m2": 13.2, "resistivity_times_mean_free_path_along_worst_axis_1e-16_ohm_m2": 31.7}, "ground_state": {"method": "r²SCAN", "program": "dft", "energy_above_hull_meV_per_atom": 57, "magnetic_order": "none"}, "notes_on_the_results": {"notes": ["The plasma frequency is 5.09 eV in the ab plane and 3.28 along c, with a root mean square of 4.56. On their own k-mesh, these sums have 0.46 states per eV and atom at the Fermi level.", "The resistivity times λ is 13.2 × 10⁻¹⁶ Ω m² in the ab plane and 31.7 along c, with a harmonic mean of 16.4."]}, "run_times": {"this_property": ["r²SCAN single point with band energies (10 atoms, 192 k-points, bands at 40 k-points): 35 s on 4 vCPUs (AMD EPYC).", "r²SCAN single point with band energies, 9 runs (10 atoms, 192 k-points): from 14 s (bands at 90 k-points) to 51 s (bands at 320 k-points) on 16 vCPUs, summing to 5.5 min.", "BoltzTraP2, band interpolation and Boltzmann transport, 5 runs (10 atoms, 5 bands): from 5 s (40 irreducible k-points) to 18 s (1,350 irreducible k-points) on 4 vCPUs (AMD EPYC), summing to 43 s.", "Together these used 94 vCPU-minutes."]}}